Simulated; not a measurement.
{"formula": "Na3FeS3", "space_group": "P2_1/c", "property": "electric field gradients and quadrupole couplings", "method": {"name": "r²SCAN", "program": "dft", "known_error": "In our tests on 74 crystals, none a known magnet or with a U, 83 quadrupole couplings lay typically 10% from the measured ones, but small ones can be far off, and in four salts with nearly degenerate d orbitals Fe's Mössbauer splittings were mostly 1.6 to 3 times too large."}, "notes": ["The gradients are for atoms at rest. Vzz is the tensor's principal value of largest size. A coupling is the size of eQVzz/h, for the isotope's tabulated quadrupole moment Q (Stone, IAEA, INDC(NDS)-0833, 2021). A site's number counts its element's sites in the structure's order.", "The gradients are those of the magnetic state, whose order, uneven filling of the orbitals or slight distortion can give a site a gradient or an asymmetry that the structure's symmetry forbids. Where it makes a site's atoms differ, the largest is given. An NQR line leaves out the hyperfine field of that order, which would split it.", "The remaining notes are on the crystal's structure and ground state.", "r²SCAN can choose the wrong magnetic order, or give one to a crystal that really has none."], "caution": "Some of these results are doubtful; see the notes after them.", "values": {"sites": {"Na1": {"Vzz_1e21_V_per_m2": 0.62, "asymmetry": 0.82, "Vzz_axis": "towards a neighbouring S", "isotope": "23Na", "quadrupole_coupling_size_MHz": 1.56, "highest_NQR_line_MHz": 0.865}, "Na2": {"Vzz_1e21_V_per_m2": 0.44, "asymmetry": 0.77, "Vzz_axis": "at 49° to its shortest bond (to S)", "isotope": "23Na", "quadrupole_coupling_size_MHz": 1.1, "highest_NQR_line_MHz": 0.602}, "Na3": {"Vzz_1e21_V_per_m2": -0.89, "asymmetry": 0.26, "Vzz_axis": "at 12° to its shortest bond (to S)", "isotope": "23Na", "quadrupole_coupling_size_MHz": 2.24, "highest_NQR_line_MHz": 1.13}, "Fe": {"Vzz_1e21_V_per_m2": 3.27, "asymmetry": 0.32}, "S1": {"Vzz_1e21_V_per_m2": 3.49, "asymmetry": 0.41, "isotope": "33S", "quadrupole_coupling_size_MHz": 5.85, "highest_NQR_line_MHz": 3.01}, "S2": {"Vzz_1e21_V_per_m2": 3.32, "asymmetry": 0.07, "isotope": "33S", "quadrupole_coupling_size_MHz": 5.57, "highest_NQR_line_MHz": 2.79}, "S3": {"Vzz_1e21_V_per_m2": -4.68, "asymmetry": 0.34, "isotope": "33S", "quadrupole_coupling_size_MHz": 7.86, "highest_NQR_line_MHz": 4.0}}}, "structure": {"cell": {"a": 7.116, "b": 6.855, "c": 14.441, "beta": 119.91}, "sites": [["Na", "4e", 0.0563, 0.018, 0.2829], ["Na", "4e", 0.2732, 0.5127, 0.614], ["Na", "4e", 0.3061, 0.0129, 0.596], ["Fe", "4e", 0.3445, 0.6315, 0.4227], ["S", "4e", 0.0544, 0.7486, 0.4263], ["S", "4e", 0.3455, 0.7296, 0.2748], ["S", "4e", 0.3438, 0.2015, 0.9271]], "relaxed_in": "r²SCAN", "starting_structure": "a calculated one from the Materials Project"}, "ground_state": {"method": "r²SCAN", "program": "dft", "energy_above_hull_meV_per_atom": 0, "magnetic_order": "antiferromagnetic"}, "notes_on_the_results": {"notes": ["Where the asymmetry is near 1, Vzz's sign and axis say little.", "The remaining notes are on the crystal's structure and ground state.", "Without a U, the gap in r²SCAN of a compound with moments on an open d shell can be several times too narrow."]}, "run_times": {"this_property": ["r²SCAN single point with electric field gradients (28 atoms, 64 k-points, spin-polarised): 76 s on 16 vCPUs (AMD EPYC)."]}}